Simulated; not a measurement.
{"formula": "CuMg5O6", "space_group": "C2/m", "property": "band gap and magnetic moments under pressure", "method": {"name": "r²SCAN, from cells of slightly less and more volume with the shape and atoms relaxed, at 0 K", "program": "dft", "known_error": "In our tests of r²SCAN on nine mostly stiff crystals without moments, the gap's dE/d ln V was on average 1.0 eV from the measured one and its dE/dP 7 meV per GPa, though a soft crystal's error per GPa can be many times that, and those tests say nothing of a magnet's slopes."}, "notes": ["The remaining notes are on the crystal's structure and ground state.", "r²SCAN can choose the wrong magnetic order, or give one to a crystal that really has none."], "caution": "The crystal's structure or ground state is in some doubt; see the notes after the results.", "values": {"gap_slope_with_pressure_meV_per_GPa": -10.2, "gap_slope_with_log_volume_eV": 1.67, "least_direct_gap_slope_with_log_volume_eV": 1.67, "log_moment_slope_with_log_volume": 0.09, "hydrostatic_bulk_modulus_GPa": 164}, "structure": {"cell": {"a": 5.244, "b": 8.795, "c": 5.247, "beta": 112.06}, "sites": [["Cu", "2a", 0, 0, 0], ["Mg", "2d", 0, 0.5, 0.5], ["Mg", "4g", 0, 0.3356, 0], ["Mg", "4h", 0, 0.1631, 0.5], ["O", "4i", 0.266, 0, 0.7349], ["O", "8j", 0.2433, 0.1667, 0.2465]], "relaxed_in": "r²SCAN", "starting_structure": "a calculated one from the Alexandria database"}, "ground_state": {"method": "r²SCAN", "program": "dft", "energy_above_hull_meV_per_atom": 42, "band_gap_eV": 1.03, "magnetic_order": "antiferromagnetic"}, "notes_on_the_results": {"notes": ["With 2% less and more volume (steps of 0.02 in ln V), and the shape and atoms relaxed, in the same magnetic order, the pressure changes by +3.42 and −3.13 GPa, which is a bulk modulus of 164 GPa. Each 1% of volume changes a by 0.41%, b by 0.27% and c by 0.41%, and the angles too.", "The r²SCAN gap changes by −34 meV when squeezed and by +32 meV when stretched, so dE/d ln V is 1.67 eV and dE/dP is −10.2 meV per GPa.", "The least direct gap changes by −34 meV when squeezed and by +32 meV when stretched, so its dE/d ln V is 1.67 eV and its dE/dP is −10.2 meV per GPa.", "The integral of the spin density's size, which is 0.09 μB per atom, changes by −0.18% when squeezed and by +0.18% when stretched, so d ln m/d ln V is 0.09.", "The remaining notes are on the crystal's structure and ground state.", "Without a U, the gap in r²SCAN of a compound with moments on an open d shell can be several times too narrow."]}, "run_times": {"this_property": ["r²SCAN relaxation in a fixed cell, 7 runs (24 atoms, 180 k-points, spin-polarised): from 23 s (3 steps) to 30 s (4 steps) on 16 vCPUs (AMD EPYC), summing to 3.1 min.", "r²SCAN single point with band energies, 3 runs (24 atoms, 180 k-points, bands at 60 k-points, spin-polarised): 17 to 23 s each on 16 vCPUs (AMD EPYC), summing to 60 s.", "Together these used 65 vCPU-minutes."]}}